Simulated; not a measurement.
{"formula": "C8H14O12Zn", "space_group": "P-1", "property": "refractive index and optical absorption", "method": {"name": "r²SCAN+rVV10 by independent particles, moved to HSE06's gap, without excitons, local fields, phonons or spin–orbit coupling", "program": "dft", "known_error": "In our tests on three crystals of molecules or rare-gas atoms the refractive index was 6 to 9% too high, partly because their relaxed cells are denser than the measured ones."}, "notes": ["Local fields, which are strong in a molecule or a molecular ion, would lower the index most along its bonds, and can halve the birefringence, though they hardly changed a carbonate's.", "The onsets rest on HSE06's gap, which is too narrow in such crystals, and leave out excitons, which lower a real edge and so take back much of that error, or reverse it. In our two tests, that gap lay 0.3 and 0.4 eV above the measured edge of absorption.", "Coordinates of k are in the reciprocal axes of the conventional cell.", "The remaining notes are on the crystal's structure and ground state.", "In a crystal of molecules, the gap in r²SCAN+rVV10 was typically 35 to 45% narrower than by G₀W₀ in our tests."], "values": {"refractive_index_at_long_wavelengths": 1.65, "electronic_permittivity": 2.74, "refractive_index_at_589_nm": 1.68, "refractive_index_at_589_nm_by_polarisation": {"at 37° from b": 1.48, "at 34° from a": 1.64, "at 35° from c": 1.89}, "birefringence_at_long_wavelengths": 0.373, "birefringence_at_589_nm": 0.411, "abbe_number": 33, "onset_of_direct_absorption_at_1_per_μm_eV": 4.74, "onset_above_band_gap_eV": 0.35, "onset_of_direct_absorption_at_10_per_μm_eV": 5.16, "direct_absorption_at_589_nm_per_μm": 0, "efficiency_of_an_ideal_solar_cell_0.5_μm_thick_by_direct_absorption_percent": 0.0}, "structure": {"cell": {"a": 5.057, "b": 7.168, "c": 8.992, "alpha": 106.27, "beta": 106.88, "gamma": 90.07}, "sites": [["Zn", "1a", 0, 0, 0], ["H", "2i", 0.2108, 0.7489, 0.2972], ["H", "2i", 0.2068, 0.3474, 0.0177], ["H", "2i", 0.2868, 0.3863, 0.5409], ["H", "2i", 0.3387, 0.7346, 0.0262], ["H", "2i", 0.294, 0.3143, 0.1912], ["H", "2i", 0.3565, 0.9151, 0.5756], ["H", "2i", 0.5168, 0.9295, 0.1358], ["C", "2i", 0.0267, 0.8261, 0.6551], ["C", "2i", 0.0811, 0.7261, 0.369], ["C", "2i", 0.1646, 0.4134, 0.7317], ["C", "2i", 0.1627, 0.8226, 0.5282], ["O", "2i", 0.146, 0.9401, 0.7947], ["O", "2i", 0.1933, 0.4856, 0.878], ["O", "2i", 0.1966, 0.2787, 0.3782], ["O", "2i", 0.2569, 0.2496, 0.0757], ["O", "2i", 0.3364, 0.8565, 0.1088], ["O", "2i", 0.3433, 0.4613, 0.6665]], "relaxed_in": "r²SCAN+rVV10", "starting_structure": "a measured one from the Crystallography Open Database"}, "ground_state": {"method": "r²SCAN+rVV10", "program": "dft", "energy_above_hull_meV_per_atom": 120, "magnetic_order": "none"}, "notes_on_the_results": {"notes": ["Every transition is moved up by 1.44 eV, which makes the least direct gap 4.52 eV, as in HSE06. The band gap in HSE06 is 4.38 eV, and without phonons nothing is absorbed between the two.", "The transition across r²SCAN+rVV10's least direct gap, at the zone-boundary point k = (0, 0, 0.5), is weak: its Kane energy 2|p|²/m is 0.03 eV, as a mean over polarisations. The first transition at that point whose mean Kane energy is 1 eV or more lies 0.87 eV higher.", "Some polarisation reaches 1 per μm at 4.54 eV, and at 5.10 eV all of them do, a spread of 0.56 eV. The first polarisation lies at 20° from c and the last at 43° from a, 77° apart. In between, the strongest absorption falls back to 1.2 per μm, at 4.66 eV.", "Up to 12 eV, the mean ε₂, smoothed by 0.1 eV, has peaks of 2.9 at 5.3 eV and 1.8 at 9.1 eV.", "The remaining notes are on the crystal's structure and ground state.", "Its volume ends 7% smaller than in the measured structure from which it began. The calculation leaves out thermal and zero-point expansion."]}, "run_times": {"this_property": ["HSE06 single point with band energies (35 atoms, 24 k-points, bands at 4 k-points): 26 s on 16 vCPUs (Intel Xeon).", "r²SCAN+rVV10 single point with independent-particle optics (35 atoms, 60 k-points, 30-point k-mesh for the optics, 143 bands, k·p interpolation between the k-points): 25 s on 16 vCPUs (Intel Xeon).", "r²SCAN+rVV10 single point with independent-particle optics (35 atoms, 60 k-points, 1 k-point for the optics, 48 empty bands): 30 s on 16 vCPUs (Intel Xeon).", "Together these used 22 vCPU-minutes."]}}